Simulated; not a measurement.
{"formula": "Bi3W2SbO12", "space_group": "P1", "property": "electric field gradients and quadrupole couplings", "method": {"name": "r²SCAN", "program": "dft", "known_error": "In our tests on 74 crystals, 83 quadrupole couplings of various elements lay typically 10% from the measured ones, and within 25% four times in five, though small ones can be far off."}, "notes": ["The gradients are for atoms at rest. Vzz is the tensor's principal value of largest size. A coupling is the size of eQVzz/h, for the isotope's tabulated quadrupole moment Q (Stone, IAEA, INDC(NDS)-0833, 2021, and for Bi arXiv:2503.19488). A site's number counts its element's sites in the structure's order. The gradients are calculated with harder PAW data than usual, which can change the gradients at elements other than Bi by about a tenth.", "Spin–orbit coupling is left out, which can move the gradients at and beside Bi, W and Sb. In our tests it moved some heavy elements' by next to nothing, and Bi's in Bi₂Se₃ by over half."], "caution": "Some of these results are doubtful; see the notes after them.", "values": {"sites": {"Bi1": {"Vzz_1e21_V_per_m2": -46.9, "asymmetry": 0.29, "Vzz_axis": "at 24° to its shortest bond (to O)", "isotope": "209Bi", "quadrupole_coupling_size_MHz": 479, "highest_NQR_line_MHz": 79.3}, "Bi2": {"Vzz_1e21_V_per_m2": -37.3, "asymmetry": 0.49, "Vzz_axis": "at 15° to its shortest bond (to O)", "isotope": "209Bi", "quadrupole_coupling_size_MHz": 380, "highest_NQR_line_MHz": 62.1}, "Bi3": {"Vzz_1e21_V_per_m2": -49.2, "asymmetry": 0.41, "Vzz_axis": "at 16° to its shortest bond (to O)", "isotope": "209Bi", "quadrupole_coupling_size_MHz": 503, "highest_NQR_line_MHz": 82.6}, "W1": {"Vzz_1e21_V_per_m2": -38.4, "asymmetry": 0.33}, "W2": {"Vzz_1e21_V_per_m2": -33.3, "asymmetry": 0.43}, "Sb": {"Vzz_1e21_V_per_m2": -37.9, "asymmetry": 0.27, "isotope": "121Sb", "quadrupole_coupling_size_MHz": 498, "highest_NQR_line_MHz": 147}, "O1": {"Vzz_1e21_V_per_m2": -2.41, "asymmetry": 0.71, "isotope": "17O", "quadrupole_coupling_size_MHz": 1.49, "highest_NQR_line_MHz": 0.413}, "O2": {"Vzz_1e21_V_per_m2": -6.33, "asymmetry": 0.58, "isotope": "17O", "quadrupole_coupling_size_MHz": 3.92, "highest_NQR_line_MHz": 1.11}, "O3": {"Vzz_1e21_V_per_m2": -2.78, "asymmetry": 0.98, "isotope": "17O", "quadrupole_coupling_size_MHz": 1.72, "highest_NQR_line_MHz": 0.457}, "O4": {"Vzz_1e21_V_per_m2": 2.91, "asymmetry": 0.67, "isotope": "17O", "quadrupole_coupling_size_MHz": 1.8, "highest_NQR_line_MHz": 0.503}, "O5": {"Vzz_1e21_V_per_m2": -5.44, "asymmetry": 0.9, "isotope": "17O", "quadrupole_coupling_size_MHz": 3.37, "highest_NQR_line_MHz": 0.906}, "O6": {"Vzz_1e21_V_per_m2": -2.55, "asymmetry": 0.75, "isotope": "17O", "quadrupole_coupling_size_MHz": 1.58, "highest_NQR_line_MHz": 0.435}, "O7": {"Vzz_1e21_V_per_m2": -2.93, "asymmetry": 0.5, "isotope": "17O", "quadrupole_coupling_size_MHz": 1.82, "highest_NQR_line_MHz": 0.521}, "O8": {"Vzz_1e21_V_per_m2": -4.68, "asymmetry": 0.57, "isotope": "17O", "quadrupole_coupling_size_MHz": 2.9, "highest_NQR_line_MHz": 0.823}, "O9": {"Vzz_1e21_V_per_m2": 2.9, "asymmetry": 0.48, "isotope": "17O", "quadrupole_coupling_size_MHz": 1.79, "highest_NQR_line_MHz": 0.516}, "O10": {"Vzz_1e21_V_per_m2": 3.37, "asymmetry": 0.42, "isotope": "17O", "quadrupole_coupling_size_MHz": 2.09, "highest_NQR_line_MHz": 0.606}, "O11": {"Vzz_1e21_V_per_m2": 5.5, "asymmetry": 0.75, "isotope": "17O", "quadrupole_coupling_size_MHz": 3.41, "highest_NQR_line_MHz": 0.939}, "O12": {"Vzz_1e21_V_per_m2": -2.92, "asymmetry": 0.46, "isotope": "17O", "quadrupole_coupling_size_MHz": 1.81, "highest_NQR_line_MHz": 0.522}}}, "structure": {"cell": {"a": 5.466, "b": 5.514, "c": 8.752, "alpha": 108.64, "beta": 89.99, "gamma": 90.58}, "sites": [["Bi", "1a", 0, 0, 0], ["Bi", "1a", 0.0536, 0.3608, 0.6887], ["Bi", "1a", 0.5027, 0.8547, 0.6869], ["W", "1a", 0.0215, 0.7261, 0.3414], ["W", "1a", 0.5266, 0.2282, 0.34], ["Sb", "1a", 0.5604, 0.4882, 0.9894], ["O", "1a", 0.1015, 0.9047, 0.556], ["O", "1a", 0.2456, 0.7313, 0.8326], ["O", "1a", 0.2402, 0.4771, 0.3058], ["O", "1a", 0.2977, 0.9818, 0.3031], ["O", "1a", 0.3091, 0.2354, 0.839], ["O", "1a", 0.4478, 0.402, 0.5556], ["O", "1a", 0.5907, 0.2005, 0.1239], ["O", "1a", 0.7489, 0.7153, 0.8455], ["O", "1a", 0.789, 0.0612, 0.3757], ["O", "1a", 0.753, 0.5637, 0.3808], ["O", "1a", 0.7968, 0.2287, 0.8515], ["O", "1a", 0.9534, 0.6885, 0.1253]], "relaxed_in": "r²SCAN", "starting_structure": "a calculated one from the Materials Project"}, "ground_state": {"method": "r²SCAN", "program": "dft", "energy_above_hull_meV_per_atom": 8, "magnetic_order": "none"}, "notes_on_the_results": {"notes": ["By Löwdin's projections, Bi1's p orbital along the axis of Vzz holds 0.62 electrons, and the two across it 0.50 each on average; Bi2's p orbital along the axis of Vzz holds 0.60 electrons, and the two across it 0.50 each on average; Bi3's p orbital along the axis of Vzz holds 0.62 electrons, and the two across it 0.50 each on average. These counts move charge from anions to cations, so they compare only between sites with like neighbours, and to about 0.03 electron. In our tests an imbalance of under 0.2 electron followed the gradient poorly.", "Where the asymmetry is near 1, Vzz's sign and axis say little.", "The remaining notes are on the crystal's structure and ground state.", "Without spin–orbit coupling, a wide gap in r²SCAN of an oxide of Bi is typically within about 10% of the measured edge of absorption."]}, "run_times": {"this_property": ["r²SCAN single point with electric field gradients (18 atoms, 196 k-points, 800 eV cutoff): 75 s on 16 vCPUs (AMD EPYC).", "r²SCAN single point (18 atoms, 196 k-points): 36 s on 16 vCPUs (AMD EPYC).", "Together these used 30 vCPU-minutes."]}}